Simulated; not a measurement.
{"material": "amorphous Si₀.₈In₀.₂O₁.₉ on Si", "family": "amorphous insulators on silicon, germanium and other cubic channels", "design": {"channel": "Si", "host": "Si", "guest": "In", "share": 0.2, "nitrogen": 0}, "what": "one periodic stack of amorphous Si₀.₈In₀.₂O₁.₉ and Si(001), with two interfaces", "formula": "In8O92Si120", "method": "A stack is periodic, with two abrupt interfaces on Si(001), and has no native oxide, interlayer, hydrogen or fixed charge. The insulator has just enough extra anions to take the electrons of the faces' cut bonds. The insulator was melted and quenched between the faces by the learned potential PET-MAD, with every mass set to 25 u, under restraints that keep the channel whole, its back bonds free of anions, the anions apart and the film unpolarised. Then r²SCAN relaxed it for up to about eight steps at one k-point, with the channel's inner planes held, and lined up the two sides by the potentials at their atoms. The insulator's edges are medians over 6 cells of the glass alone, which PET-MAD quenched and r²SCAN relaxed. They are from PBE0 with 1/ε∞ of exact exchange, in one snapshot of PET-MAD's zero-point and 300 K vibrations. The channel's edges are HSE06's at r²SCAN's lattice, with the valence edge raised as spin–orbit coupling raises r²SCAN's. The code is our DFT code, but for the channel's lattice and spin–orbit shift and the glass's ε∞, which are VASP's.", "check_against_measurements": {"summary": "This method failed its check, against internal photoemission from one group on 12 channels and photoemission from seven groups on silicon. Between channels, a change in the insulator's conduction edge over the channel's valence edge was 0.68 eV off (root mean square), where 0.5 was allowed and predicting no change gives 0.70. A change of insulator was 0.69 eV off for electrons, against 0.64, and 0.87 for holes, against 0.92. Without silica, both were about twice as far off as predicting no change. Against internal photoemission, the conduction edges of insulators other than silica lay 0.5 eV too low on silicon, on average, and 0.5 eV too high on germanium. Barriers for holes were 0.7 eV too high on average, and Al₂O₃'s and HfO₂'s on silicon 0.9 to 2.3 eV too high. Nine of the alloy channels weren't compared, SiGe among them. The channel's gap, which the barrier for electrons subtracts, is unchecked, as are the density, the permittivity and the bonds.", "properties": {}}, "caveats": ["The potential feels no long-range field, and it sets where the ions near the interface end up, and so the interface's dipole. Melting eight pairs again in r²SCAN moved their mean barriers by up to 0.7 eV, and the standard errors leave that out.", "A stack has a gap if r²SCAN gives it over 0.3 eV at its one k-point. The others are averaged in, and the mean is unsound if they are the majority.", "By our own rule, a cell is partly crystallised if its cations' strongest Bragg peak is over half a perfect crystal's. Glassy ones have 0.15 to 0.4 of it, and some lie between.", "The hybrid's gaps of these glasses can miss those of real films by about 2 eV either way. Silica's is 9.9 eV against a measured 8.9 (Afanas'ev and Stesmans, 2000)."], "against_photoemission": "This very pair wasn't compared. In the check's SiO₂ on Si, the insulator's conduction edge over the channel's valence edge is 0.11 eV below the median of 3 series of measurements (whose values span 0.2 eV), and the barrier for holes is 1.13 eV above the median of 5 series of measurements (whose values span 0.5 eV). This design may miss by another amount.", "this_stack": {"electron_barrier_ev": null, "hole_barrier_ev": null, "r2scan_gap_at_one_k_point_ev": 0.012}, "mean_of_all_stacks": {"electron_barrier_ev": null, "hole_barrier_ev": null, "percent_with_a_gap": 20.0}, "partly_crystallised": false, "strongest_bragg_peak_of_the_cations": 0.185, "mean_atom_of_the_channel_faces": {"bonds_to_insulator_anions": 2.125, "bonds_to_insulator_cations": 0.0, "bonds_along_the_face": 0.0, "share_with_under_four_bonds": 0.0}, "largest_force_left_ev_angstrom": 0.267, "quench_ps": 13.8, "structure_from_learned_potential": {"lattice_angstrom": [[10.88, 0.0, 0.0], [0.0, 10.88, 0.0], [0.0, 0.0, 30.357]], "sites_fractional": [["Si", 0.056, 0.9936, 0.4665], ["Si", 0.2033, 0.2339, 0.4495], ["Si", 0.9742, 0.5089, 0.4494], ["Si", 0.2903, 0.746, 0.4488], ["Si", 0.4663, 0.9821, 0.4527], ["Si", 0.7865, 0.2822, 0.4498], ["Si", 0.524, 0.5197, 0.4405], ["Si", 0.7215, 0.731, 0.4444], ["Si", 0.1214, 0.3927, 0.4063], ["Si", 0.362, 0.127, 0.408], ["Si", 0.1342, 0.8637, 0.4101], ["Si", 0.3877, 0.6262, 0.3961], ["Si", 0.6322, 0.368, 0.4033], ["Si", 0.866, 0.1486, 0.3978], ["Si", 0.6185, 0.8871, 0.4059], ["Si", 0.8677, 0.6319, 0.4003], ["Si", 0.0068, 0.2605, 0.3581], ["Si", 0.2475, 0.9968, 0.3609], ["Si", 0.0028, 0.7545, 0.3604], ["Si", 0.251, 0.5012, 0.3581], ["Si", 0.4958, 0.2459, 0.3611], ["Si", 0.7504, 0.0024, 0.3599], ["Si", 0.5079, 0.76, 0.3563], ["Si", 0.7489, 0.4983, 0.3573], ["Si", 0.125, 0.125, 0.3136], ["Si", 0.375, 0.375, 0.3136], ["Si", 0.125, 0.625, 0.3136], ["Si", 0.375, 0.875, 0.3136], ["Si", 0.625, 0.125, 0.3136], ["Si", 0.875, 0.375, 0.3136], ["Si", 0.625, 0.625, 0.3136], ["Si", 0.875, 0.875, 0.3136], ["Si", 0.0, 0.0, 0.2688], ["Si", 0.25, 0.25, 0.2688], ["Si", 0.0, 0.5, 0.2688], ["Si", 0.25, 0.75, 0.2688], ["Si", 0.5, 0.0, 0.2688], ["Si", 0.75, 0.25, 0.2688], ["Si", 0.5, 0.5, 0.2688], ["Si", 0.75, 0.75, 0.2688], ["Si", 0.125, 0.375, 0.224], ["Si", 0.375, 0.125, 0.224], ["Si", 0.125, 0.875, 0.224], ["Si", 0.375, 0.625, 0.224], ["Si", 0.625, 0.375, 0.224], ["Si", 0.875, 0.125, 0.224], ["Si", 0.625, 0.875, 0.224], ["Si", 0.875, 0.625, 0.224], ["Si", 0.0, 0.25, 0.1792], ["Si", 0.25, 0.0, 0.1792], ["Si", 0.0, 0.75, 0.1792], ["Si", 0.25, 0.5, 0.1792], ["Si", 0.5, 0.25, 0.1792], ["Si", 0.75, 0.0, 0.1792], ["Si", 0.5, 0.75, 0.1792], ["Si", 0.75, 0.5, 0.1792], ["Si", 0.125, 0.125, 0.1344], ["Si", 0.375, 0.375, 0.1344], ["Si", 0.125, 0.625, 0.1344], ["Si", 0.375, 0.875, 0.1344], ["Si", 0.625, 0.125, 0.1344], ["Si", 0.875, 0.375, 0.1344], ["Si", 0.625, 0.625, 0.1344], ["Si", 0.875, 0.875, 0.1344], ["Si", 0.0035, 0.997, 0.0868], ["Si", 0.2497, 0.249, 0.0875], ["Si", 0.0052, 0.4984, 0.0893], ["Si", 0.2494, 0.7507, 0.0883], ["Si", 0.4945, 0.0048, 0.0908], ["Si", 0.7555, 0.245, 0.0904], ["Si", 0.4976, 0.5012, 0.0901], ["Si", 0.7523, 0.7485, 0.0911], ["Si", 0.1343, 0.3779, 0.0412], ["Si", 0.373, 0.125, 0.0417], ["Si", 0.1269, 0.8723, 0.0396], ["Si", 0.3821, 0.6309, 0.0441], ["Si", 0.6217, 0.3688, 0.05], ["Si", 0.886, 0.1282, 0.0423], ["Si", 0.6275, 0.8806, 0.051], ["Si", 0.8795, 0.6272, 0.0483], ["Si", 0.9803, 0.285, 0.9969], ["Si", 0.2791, 0.9758, 0.9951], ["Si", 0.0687, 0.7438, 0.9788], ["Si", 0.2424, 0.5278, 0.9982], ["Si", 0.5255, 0.2285, 0.0014], ["Si", 0.7298, 0.0205, 0.0066], ["Si", 0.4955, 0.7794, 0.0035], ["Si", 0.7656, 0.4805, 0.0114], ["O", 0.3025, 0.4693, 0.55], ["O", 0.6782, 0.5868, 0.7722], ["O", 0.4151, 0.1054, 0.6613], ["Si", 0.181, 0.7313, 0.6107], ["O", 0.7566, 0.1335, 0.9069], ["Si", 0.4715, 0.2674, 0.9005], ["O", 0.6427, 0.0194, 0.6778], ["O", 0.2372, 0.5965, 0.7211], ["O", 0.1208, 0.9819, 0.5152], ["O", 0.3308, 0.7342, 0.7965], ["Si", 0.5056, 0.986, 0.6597], ["O", 0.6916, 0.7483, 0.5891], ["O", 0.7158, 0.352, 0.7584], ["O", 0.7797, 0.9002, 0.7364], ["O", 0.9827, 0.6577, 0.8704], ["O", 0.4363, 0.4791, 0.4812], ["O", 0.9545, 0.8324, 0.5453], ["Si", 0.9603, 0.3812, 0.9078], ["O", 0.5043, 0.0401, 0.4983], ["Si", 0.0122, 0.5635, 0.546], ["Si", 0.6073, 0.4385, 0.6509], ["O", 0.086, 0.1352, 0.4521], ["Si", 0.7566, 0.9869, 0.9114], ["Si", 0.7735, 0.0179, 0.7046], ["O", 0.664, 0.4287, 0.5222], ["O", 0.378, 0.376, 0.8844], ["O", 0.8329, 0.3449, 0.8857], ["O", 0.8716, 0.7329, 0.785], ["In", 0.5926, 0.0445, 0.5566], ["Si", 0.6339, 0.6233, 0.9344], ["O", 0.9105, 0.9618, 0.474], ["O", 0.3776, 0.8629, 0.4619], ["O", 0.3202, 0.8471, 0.8804], ["O", 0.0679, 0.4256, 0.5413], ["O", 0.2331, 0.2831, 0.499], ["Si", 0.4018, 0.3131, 0.7744], ["O", 0.164, 0.7804, 0.9397], ["O", 0.0181, 0.2864, 0.9438], ["O", 0.4742, 0.9806, 0.8239], ["O", 0.0123, 0.3654, 0.6339], ["O", 0.4538, 0.8645, 0.6853], ["Si", 0.2026, 0.8939, 0.9083], ["O", 0.4131, 0.1385, 0.8848], ["O", 0.1029, 0.9248, 0.8715], ["O", 0.6869, 0.5272, 0.9696], ["O", 0.843, 0.3263, 0.568], ["O", 0.231, 0.0039, 0.9444], ["Si", 0.827, 0.5947, 0.7747], ["Si", 0.7391, 0.2398, 0.8706], ["O", 0.8525, 0.1876, 0.6362], ["O", 0.0516, 0.4171, 0.8649], ["Si", 0.004, 0.5425, 0.8365], ["O", 0.8834, 0.3926, 0.4612], ["O", 0.9331, 0.5109, 0.9322], ["Si", 0.5806, 0.8935, 0.8453], ["O", 0.0928, 0.5735, 0.7966], ["O", 0.6269, 0.1217, 0.9914], ["O", 0.004, 0.5962, 0.4926], ["Si", 0.7149, 0.2999, 0.5408], ["O", 0.26, 0.3058, 0.6616], ["O", 0.2641, 0.3604, 0.789], ["Si", 0.398, 0.2515, 0.6724], ["In", 0.8469, 0.7036, 0.6314], ["O", 0.8879, 0.5514, 0.7284], ["Si", 0.3833, 0.5135, 0.9041], ["O", 0.4632, 0.213, 0.8056], ["O", 0.5253, 0.5519, 0.9092], ["O", 0.5208, 0.7575, 0.8505], ["O", 0.8798, 0.5796, 0.5688], ["O", 0.1293, 0.7445, 0.6619], ["O", 0.7739, 0.9497, 0.9624], ["Si", 0.392, 0.1036, 0.8327], ["O", 0.4807, 0.6488, 0.5418], ["O", 0.1898, 0.2641, 0.5837], ["O", 0.7542, 0.4037, 0.6441], ["Si", 0.0615, 0.9292, 0.5604], ["Si", 0.8228, 0.8725, 0.7864], ["In", 0.5066, 0.7349, 0.6038], ["Si", 0.1365, 0.273, 0.6337], ["O", 0.7715, 0.7681, 0.4938], ["O", 0.8909, 0.9874, 0.6715], ["O", 0.1106, 0.6359, 0.5787], ["O", 0.3049, 0.5137, 0.9493], ["O", 0.937, 0.9548, 0.8043], ["O", 0.7576, 0.9758, 0.5421], ["O", 0.8701, 0.5107, 0.8161], ["Si", 0.373, 0.7435, 0.8473], ["O", 0.6211, 0.2225, 0.5704], ["O", 0.3255, 0.7033, 0.6227], ["O", 0.5079, 0.3257, 0.6483], ["O", 0.2512, 0.1061, 0.8175], ["O", 0.4095, 0.2639, 0.7249], ["O", 0.5761, 0.5455, 0.6162], ["Si", 0.9807, 0.9946, 0.8544], ["O", 0.4779, 0.2781, 0.9538], ["O", 0.7515, 0.6651, 0.9047], ["O", 0.9363, 0.7399, 0.9539], ["O", 0.7601, 0.1953, 0.8203], ["In", 0.277, 0.5549, 0.7882], ["O", 0.9579, 0.2776, 0.7743], ["Si", 0.3747, 0.5669, 0.5186], ["O", 0.5121, 0.9404, 0.6077], ["In", 0.3145, 0.7475, 0.6939], ["O", 0.1705, 0.8653, 0.5879], ["O", 0.746, 0.22, 0.4957], ["O", 0.086, 0.1439, 0.6539], ["In", 0.048, 0.6157, 0.7075], ["O", 0.6238, 0.6224, 0.4584], ["O", 0.276, 0.6604, 0.4937], ["Si", 0.6198, 0.4627, 0.7519], ["Si", 0.8141, 0.2427, 0.7726], ["O", 0.0016, 0.1394, 0.8576], ["O", 0.8562, 0.3682, 0.9972], ["O", 0.1164, 0.608, 0.9927], ["Si", 0.8982, 0.6474, 0.9144], ["O", 0.5706, 0.7373, 0.9597], ["O", 0.6997, 0.8868, 0.8147], ["O", 0.484, 0.4416, 0.776], ["O", 0.3278, 0.6047, 0.8657], ["In", 0.6849, 0.5895, 0.5516], ["Si", 0.8657, 0.3286, 0.6205], ["Si", 0.8412, 0.8874, 0.5151], ["O", 0.7904, 0.1396, 0.734], ["O", 0.8733, 0.9351, 0.8852], ["In", 0.1084, 0.2357, 0.8137], ["O", 0.5919, 0.4909, 0.7007], ["Si", 0.2008, 0.3606, 0.5431], ["Si", 0.9564, 0.0826, 0.6382], ["O", 0.6261, 0.938, 0.8933], ["O", 0.3914, 0.8777, 0.9874], ["O", 0.6027, 0.2943, 0.8781], ["O", 0.9904, 0.0281, 0.5904]]}, "structure_after_r2scan": {"lattice_angstrom": [[10.88, 0.0, 0.0], [0.0, 10.88, 0.0], [0.0, 0.0, 30.357]], "sites_fractional": [["Si", 0.0612, 0.9867, 0.467], ["Si", 0.2039, 0.2281, 0.4482], ["Si", 0.9733, 0.5038, 0.4471], ["Si", 0.293, 0.7445, 0.4489], ["Si", 0.4673, 0.9794, 0.4504], ["Si", 0.7871, 0.2776, 0.4494], ["Si", 0.5244, 0.5171, 0.4416], ["Si", 0.7196, 0.7289, 0.4436], ["Si", 0.1228, 0.3895, 0.406], ["Si", 0.362, 0.1246, 0.4071], ["Si", 0.136, 0.8594, 0.4093], ["Si", 0.3884, 0.6233, 0.3962], ["Si", 0.6315, 0.3655, 0.4032], ["Si", 0.867, 0.1434, 0.3978], ["Si", 0.6174, 0.8832, 0.4048], ["Si", 0.8662, 0.63, 0.3999], ["Si", 0.0068, 0.2589, 0.3581], ["Si", 0.2468, 0.9953, 0.3604], ["Si", 0.0017, 0.7529, 0.3599], ["Si", 0.2508, 0.5002, 0.3579], ["Si", 0.4952, 0.2447, 0.3607], ["Si", 0.7493, 0.9994, 0.3595], ["Si", 0.5064, 0.7576, 0.3558], ["Si", 0.7476, 0.4969, 0.3571], ["Si", 0.125, 0.125, 0.3136], ["Si", 0.375, 0.375, 0.3136], ["Si", 0.125, 0.625, 0.3136], ["Si", 0.375, 0.875, 0.3136], ["Si", 0.625, 0.125, 0.3136], ["Si", 0.875, 0.375, 0.3136], ["Si", 0.625, 0.625, 0.3136], ["Si", 0.875, 0.875, 0.3136], ["Si", 0.0, 0.0, 0.2688], ["Si", 0.25, 0.25, 0.2688], ["Si", 0.0, 0.5, 0.2688], ["Si", 0.25, 0.75, 0.2688], ["Si", 0.5, 0.0, 0.2688], ["Si", 0.75, 0.25, 0.2688], ["Si", 0.5, 0.5, 0.2688], ["Si", 0.75, 0.75, 0.2688], ["Si", 0.125, 0.375, 0.224], ["Si", 0.375, 0.125, 0.224], ["Si", 0.125, 0.875, 0.224], ["Si", 0.375, 0.625, 0.224], ["Si", 0.625, 0.375, 0.224], ["Si", 0.875, 0.125, 0.224], ["Si", 0.625, 0.875, 0.224], ["Si", 0.875, 0.625, 0.224], ["Si", 0.0, 0.25, 0.1792], ["Si", 0.25, 0.0, 0.1792], ["Si", 0.0, 0.75, 0.1792], ["Si", 0.25, 0.5, 0.1792], ["Si", 0.5, 0.25, 0.1792], ["Si", 0.75, 0.0, 0.1792], ["Si", 0.5, 0.75, 0.1792], ["Si", 0.75, 0.5, 0.1792], ["Si", 0.125, 0.125, 0.1344], ["Si", 0.375, 0.375, 0.1344], ["Si", 0.125, 0.625, 0.1344], ["Si", 0.375, 0.875, 0.1344], ["Si", 0.625, 0.125, 0.1344], ["Si", 0.875, 0.375, 0.1344], ["Si", 0.625, 0.625, 0.1344], ["Si", 0.875, 0.875, 0.1344], ["Si", 0.0034, 0.9963, 0.0871], ["Si", 0.2503, 0.2478, 0.0878], ["Si", 0.0072, 0.4968, 0.0893], ["Si", 0.2497, 0.75, 0.0884], ["Si", 0.4951, 0.0037, 0.0908], ["Si", 0.7559, 0.2443, 0.0905], ["Si", 0.498, 0.5006, 0.0906], ["Si", 0.752, 0.7493, 0.0914], ["Si", 0.1343, 0.375, 0.0411], ["Si", 0.3719, 0.1226, 0.0418], ["Si", 0.1253, 0.8705, 0.04], ["Si", 0.383, 0.6298, 0.0446], ["Si", 0.6192, 0.3665, 0.0505], ["Si", 0.8856, 0.1263, 0.0423], ["Si", 0.6274, 0.8794, 0.0506], ["Si", 0.8761, 0.6232, 0.0493], ["Si", 0.9793, 0.2829, 0.9972], ["Si", 0.2781, 0.972, 0.996], ["Si", 0.0689, 0.7431, 0.9793], ["Si", 0.2424, 0.5269, 0.9997], ["Si", 0.5238, 0.2263, 0.0019], ["Si", 0.7289, 0.0204, 0.0067], ["Si", 0.4951, 0.7776, 0.0038], ["Si", 0.7633, 0.4766, 0.012], ["O", 0.2944, 0.4603, 0.5481], ["O", 0.6755, 0.5826, 0.7718], ["O", 0.4198, 0.092, 0.6643], ["Si", 0.1667, 0.7079, 0.6113], ["O", 0.7544, 0.1331, 0.9062], ["Si", 0.4678, 0.2672, 0.9011], ["O", 0.6512, 0.0136, 0.6754], ["O", 0.2474, 0.5908, 0.7195], ["O", 0.125, 0.9722, 0.5157], ["O", 0.327, 0.7335, 0.7989], ["Si", 0.5162, 0.979, 0.6549], ["O", 0.675, 0.7439, 0.5884], ["O", 0.715, 0.3484, 0.7569], ["O", 0.783, 0.8946, 0.7367], ["O", 0.9836, 0.6511, 0.8704], ["O", 0.435, 0.4768, 0.4815], ["O", 0.9537, 0.8261, 0.5432], ["Si", 0.9588, 0.3768, 0.9073], ["O", 0.5136, 0.0456, 0.4935], ["Si", 0.0064, 0.5537, 0.5433], ["Si", 0.6094, 0.4274, 0.6511], ["O", 0.0882, 0.128, 0.4512], ["Si", 0.7542, 0.9867, 0.9113], ["Si", 0.777, 0.0118, 0.7043], ["O", 0.6682, 0.4284, 0.5191], ["O", 0.3752, 0.3767, 0.8855], ["O", 0.8288, 0.3455, 0.886], ["O", 0.8546, 0.7346, 0.7937], ["In", 0.5967, 0.0464, 0.5528], ["Si", 0.6348, 0.62, 0.9348], ["O", 0.9143, 0.961, 0.4729], ["O", 0.378, 0.8619, 0.4629], ["O", 0.3198, 0.8485, 0.8819], ["O", 0.0596, 0.4135, 0.537], ["O", 0.2329, 0.2724, 0.4981], ["Si", 0.3989, 0.3102, 0.7741], ["O", 0.1626, 0.7791, 0.9398], ["O", 0.015, 0.2819, 0.9438], ["O", 0.4659, 0.9804, 0.8254], ["O", 0.0133, 0.3579, 0.634], ["O", 0.4746, 0.842, 0.6728], ["Si", 0.2009, 0.8942, 0.909], ["O", 0.4067, 0.1394, 0.8857], ["O", 0.1005, 0.9258, 0.8726], ["O", 0.6878, 0.5229, 0.9696], ["O", 0.8409, 0.3265, 0.5681], ["O", 0.2281, 0.003, 0.9458], ["Si", 0.8229, 0.6002, 0.775], ["Si", 0.7358, 0.2401, 0.8703], ["O", 0.8554, 0.1782, 0.6334], ["O", 0.0488, 0.4114, 0.8639], ["Si", 0.0044, 0.5384, 0.8353], ["O", 0.8845, 0.3871, 0.4595], ["O", 0.9356, 0.5063, 0.9325], ["Si", 0.5758, 0.8968, 0.8456], ["O", 0.0968, 0.5689, 0.7962], ["O", 0.6273, 0.1223, 0.9912], ["O", 0.001, 0.5902, 0.4901], ["Si", 0.7154, 0.3006, 0.5397], ["O", 0.2648, 0.2943, 0.6595], ["O", 0.2625, 0.3591, 0.7891], ["Si", 0.4009, 0.239, 0.6728], ["In", 0.8396, 0.7125, 0.6276], ["O", 0.887, 0.5769, 0.7276], ["Si", 0.3828, 0.5135, 0.9055], ["O", 0.4591, 0.212, 0.8065], ["O", 0.5259, 0.5492, 0.9098], ["O", 0.52, 0.759, 0.8507], ["O", 0.8758, 0.5769, 0.5667], ["O", 0.0776, 0.6989, 0.6547], ["O", 0.7737, 0.9509, 0.9624], ["Si", 0.3859, 0.1044, 0.8335], ["O", 0.4677, 0.6416, 0.5454], ["O", 0.1846, 0.2573, 0.5822], ["O", 0.7573, 0.3921, 0.6464], ["Si", 0.0633, 0.9164, 0.5606], ["Si", 0.8175, 0.876, 0.7879], ["In", 0.4929, 0.7271, 0.6103], ["Si", 0.1383, 0.2657, 0.6329], ["O", 0.7698, 0.7725, 0.4916], ["O", 0.898, 0.9841, 0.6731], ["O", 0.113, 0.6215, 0.5722], ["O", 0.306, 0.5123, 0.9512], ["O", 0.9348, 0.9566, 0.8045], ["O", 0.7638, 0.9765, 0.5421], ["O", 0.8727, 0.5077, 0.8132], ["Si", 0.3713, 0.7432, 0.849], ["O", 0.6191, 0.2252, 0.5685], ["O", 0.3077, 0.6914, 0.628], ["O", 0.5136, 0.3114, 0.6499], ["O", 0.2457, 0.1066, 0.8181], ["O", 0.4052, 0.2571, 0.7254], ["O", 0.5766, 0.5307, 0.6155], ["Si", 0.9789, 0.9955, 0.8546], ["O", 0.4764, 0.2771, 0.9545], ["O", 0.7526, 0.6606, 0.9051], ["O", 0.9362, 0.7346, 0.9545], ["O", 0.7577, 0.197, 0.82], ["In", 0.2843, 0.5549, 0.7854], ["O", 0.9557, 0.2742, 0.7731], ["Si", 0.3678, 0.5619, 0.5191], ["O", 0.5147, 0.9505, 0.6023], ["In", 0.2964, 0.7827, 0.6981], ["O", 0.1628, 0.8465, 0.5901], ["O", 0.7496, 0.2166, 0.4956], ["O", 0.0883, 0.1375, 0.6536], ["In", 0.063, 0.5996, 0.7137], ["O", 0.6213, 0.6224, 0.459], ["O", 0.2732, 0.6565, 0.4923], ["Si", 0.6185, 0.4591, 0.7508], ["Si", 0.8117, 0.2396, 0.7717], ["O", 0.999, 0.1405, 0.8579], ["O", 0.8559, 0.3668, 0.9978], ["O", 0.117, 0.6075, 0.9936], ["Si", 0.8995, 0.6422, 0.9145], ["O", 0.5718, 0.7336, 0.9606], ["O", 0.6926, 0.9059, 0.814], ["O", 0.4831, 0.4375, 0.7754], ["O", 0.3269, 0.6072, 0.869], ["In", 0.672, 0.5843, 0.5532], ["Si", 0.8669, 0.3213, 0.6204], ["Si", 0.8429, 0.8873, 0.5137], ["O", 0.7887, 0.1332, 0.7345], ["O", 0.8707, 0.9346, 0.885], ["In", 0.1049, 0.2362, 0.8131], ["O", 0.5905, 0.4854, 0.6999], ["Si", 0.1937, 0.3521, 0.5412], ["Si", 0.9601, 0.0746, 0.6376], ["O", 0.6229, 0.9373, 0.8941], ["O", 0.3907, 0.8747, 0.9871], ["O", 0.5987, 0.2922, 0.8782], ["O", 0.9945, 0.0172, 0.5905]]}, "definitions": "The barrier for holes is the channel's valence edge less the insulator's, and that for electrons is the insulator's conduction edge less the channel's. By our own rule, the glass's valence edge passes over one filled level for every 20 anions, which in oxides usually puts it 0.2 to 0.7 eV under the highest, and with nitrogen can put it further. Its conduction edge passes over up to as many empty levels that are spread over fewer than ten atoms.", "notes_on_the_results": {"why_null": "Most of this design's stacks have no gap, so charge can cross their interfaces and pin the line-up. The mean barriers are left null, as are those of each stack with no gap."}, "run_times": ["r²SCAN and HSE06 on the channel's crystal in our DFT code (8 atoms): 26 s on 16 vCPUs (Intel Xeon).", "melt, quench and vibrations of the glass with PET-MAD, 6 runs (116 atoms): 4,463 to 4,695 s each on 4 vCPUs (AMD EPYC).", "r²SCAN relaxation of the glass in our DFT code, 6 runs (116 atoms): 132 to 743 s each on 16 vCPUs (AMD EPYC, Intel Xeon).", "levels of the glass in our DFT code, once with HSE06 and twice with dielectric-dependent PBE0, 6 runs (116 atoms): 223 to 407 s each on 16 vCPUs (AMD EPYC).", "melt and quench of the insulator on the channel with PET-MAD, 10 runs (220 atoms): 550 to 1,349 s each on 16 vCPUs (AMD EPYC, Intel Xeon).", "r²SCAN relaxation of the stack in our DFT code, 10 runs (220 atoms): 84 to 249 s each on 16 vCPUs (AMD EPYC, Intel Xeon)."]}